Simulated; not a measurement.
{"formula": "Na3Sc2SbS6", "space_group": "C2/m", "property": "spin–orbit splittings at the band edges", "method": {"name": "r²SCAN with spin–orbit coupling", "program": "dft", "known_error": "In our tests on 11 semiconductors with no atom heavier than tellurium, r²SCAN's split-off energies were typically 5% under the measured ones (in Carrier and Wei, arXiv:cond-mat/0403409), while its gaps are usually too narrow, and its spin splittings have had only one test against measurement (Sakano et al., arXiv:1205.3005)."}, "notes": ["The bands, and so the gap, were made self-consistent with spin–orbit coupling, with no atom moved.", "The crystal has an inversion, which with time reversal keeps every level twofold, so no band's spins are split.", "Coordinates of k are in the reciprocal axes of the conventional cell.", "The remaining notes are on the crystal's structure and ground state.", "The gap in r²SCAN is typically 20 to 30% too narrow, by our tests."], "structure": {"cell": {"a": 6.656, "b": 11.535, "c": 6.934, "beta": 108.74}, "sites": [["Na", "2a", 0, 0, 0], ["Na", "4g", 0, 0.3371, 0], ["Sc", "4h", 0, 0.1672, 0.5], ["Sb", "2d", 0, 0.5, 0.5], ["S", "4i", 0.2272, 0, 0.7201], ["S", "8j", 0.2467, 0.3269, 0.7202]], "relaxed_in": "r²SCAN", "starting_structure": "a calculated one from the Alexandria database"}, "values": {"r²SCAN_gap_without_the_coupling_eV": 2.0, "r²SCAN_gap_with_the_coupling_eV": 2.0, "valence_top_at": "near k = (0.21, 0.17, 0.23)", "conduction_bottom_at": "zone-boundary point k = (0, 1, 0)", "valence_spin_splitting_meV": 0, "valence_spin_splitting_coefficient_α_eV_Å": 0, "conduction_spin_splitting_meV": 0, "conduction_spin_splitting_coefficient_α_eV_Å": 0}, "ground_state": {"method": "r²SCAN", "program": "dft", "energy_above_hull_meV_per_atom": 21, "magnetic_order": "none"}, "notes_on_the_results": {"notes": ["Without the coupling, neither edge is a threefold level that lies clear of the other bands, so no split-off energy is given."]}, "run_times": {"this_property": ["r²SCAN+SOC single point with band energies (12 atoms, 36 k-points, with a search for the band edges over many further k-points): 9 s on 16 vCPUs (Intel Xeon)."]}}